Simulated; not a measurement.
{"formula": "Na4Y3AsS8", "space_group": "R-3m", "property": "spin–orbit splittings at the band edges", "method": {"name": "r²SCAN with spin–orbit coupling", "program": "dft", "known_error": "In our tests on 11 semiconductors with no atom heavier than tellurium, r²SCAN's split-off energies were typically 5% under the measured ones (in Carrier and Wei, arXiv:cond-mat/0403409), while its gaps are usually too narrow, and its spin splittings have had only one test against measurement (Sakano et al., arXiv:1205.3005)."}, "notes": ["The bands, and so the gap, were made self-consistent with spin–orbit coupling, with no atom moved.", "The crystal has an inversion, which with time reversal keeps every level twofold, so no band's spins are split.", "Coordinates of k are in the reciprocal axes of the conventional cell.", "The remaining notes are on the crystal's structure and ground state.", "The gap in r²SCAN is typically 20 to 30% too narrow, by our tests."], "structure": {"cell": {"a": 7.855, "c": 19.826}, "sites": [["Na", "3a", 0, 0, 0], ["Na", "9e", 0.5, 0, 0], ["Y", "9d", 0.5, 0, 0.5], ["As", "3b", 0, 0, 0.5], ["S", "6c", 0, 0, 0.2433], ["S", "18h", 0.1608, 0.8392, 0.5745]], "relaxed_in": "r²SCAN", "starting_structure": "a calculated one from the Alexandria database"}, "values": {"r²SCAN_gap_without_the_coupling_eV": 2.34, "r²SCAN_gap_with_the_coupling_eV": 2.33, "valence_top_at": "near k = (0.17, 0.42, 1)", "conduction_bottom_at": "zone-boundary point k = (0.5, 0, 0.5)", "valence_spin_splitting_meV": 0, "valence_spin_splitting_coefficient_α_eV_Å": 0, "conduction_spin_splitting_meV": 0, "conduction_spin_splitting_coefficient_α_eV_Å": 0}, "ground_state": {"method": "r²SCAN", "program": "dft", "energy_above_hull_meV_per_atom": 44, "magnetic_order": "none"}, "notes_on_the_results": {"notes": ["Without the coupling, neither edge is a threefold level that lies clear of the other bands, so no split-off energy is given."]}, "run_times": {"this_property": ["r²SCAN+SOC single point with band energies (16 atoms, 3×3×3 k-mesh, with a search for the band edges over many further k-points): 10 s on 16 vCPUs (Intel Xeon)."]}}